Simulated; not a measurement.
{"formula": "Ba2Au7Ga2", "space_group": "C2/m", "property": "orbital make-up of the electronic states", "method": {"name": "r²SCAN, with Löwdin's projections of the states", "program": "our DFT code", "known_error": "In our tests on 61 crystals, our DFT code and VASP agreed within 0.05 eV on a centre and 1 point on a share nine times in ten, but another choice of orbitals often changes a share by 10 to 60% of itself, and typically moves a centre by 0.1 eV, or by 0.3 for an early metal's d and 0.7 for a metal's p."}, "notes": ["Our DFT code projects the states on free atoms' orbitals, made orthogonal by Löwdin's method, and our own script averages over energy, so counts and shares are approximate.", "A shell's centre is the mean energy of the middle 80% of its filled states, over all its element's atoms, and its marks are the means around their 10% and 90% points. Its count includes its share of the bonds, so a formally empty shell has one too.", "Energies are from the Fermi level, and states are counted down to −12 eV, or −17 for Ba 5p, Ga 4s and Ga 4p. A shell may have gaps between its marks, so its centre is a mean and needn't be a level. Weight in a distant band can pull a mark far out, and the centre too.", "Densities of states are of both spins, and are converged to about 5%, except beside narrow peaks and in dips. Those at the Fermi level are averaged over about 0.1 eV, so beside a steep edge they take in its tail.", "The rest of the states lies in shells that aren't named, such as most elements' outer s, or in no orbital, as between the atoms. Most metals' empty p shells aren't projected on, so their neighbours' counts and shares take in part of that weight.", "The empty d shell of Ba is projected on for the shares, and not for the counts.", "The d shell of Ba is wide enough to take in part of the neighbours' states, so its weight at the Fermi level can be too high.", "These states are calculated without spin–orbit coupling, which would split Au 5d and Ba 5p."], "values": {"filled_shells": {"Ba 5p": {"electrons_per_atom": 6.0, "centre_eV": -13.93, "lower_mark_eV": -14.1, "upper_mark_eV": -13.8}, "Au 5d": {"electrons_per_atom": 9.7, "centre_eV": -4.47, "lower_mark_eV": -5.8, "upper_mark_eV": -3.1}, "Ga 4s": {"electrons_per_atom": 1.4, "centre_eV": -6.74, "lower_mark_eV": -9.4, "upper_mark_eV": -1.5}, "Ga 4p": {"electrons_per_atom": 2.6, "centre_eV": -3.46, "lower_mark_eV": -7.1, "upper_mark_eV": -0.5}}, "states_at_the_fermi_level_per_eV_per_atom": 0.31, "mean_states_per_eV_per_atom_in_ranges_from_the_fermi_level": {"−1.5 to 0 eV": 0.27, "−0.3 to 0 eV": 0.29, "0 to 0.3 eV": 0.29, "0 to 1.5 eV": 0.4}, "shares_at_the_fermi_level_percent": {"Ga 4p": 29, "Ba 5d": 23, "Au 5d": 10, "Ga 4s": 4, "the rest": 33}, "states_at_the_fermi_level_per_eV_per_atom_of_its_element": {"Ba 5d": 0.38, "Au 5d": 0.049, "Ga 4s": 0.071, "Ga 4p": 0.49}}, "structure": {"cell": {"a": 7.439, "b": 14.312, "c": 5.137, "beta": 97.97}, "sites": [["Ba", "4g", 0, 0.1698, 0], ["Au", "2c", 0, 0, 0.5], ["Au", "4i", 0.3144, 0, 0.2601], ["Au", "8j", 0.184, 0.3348, 0.428], ["Ga", "4i", 0.339, 0, 0.7856]], "relaxed_in": "r²SCAN", "starting_structure": "a calculated one from the Alexandria database"}, "ground_state": {"method": "r²SCAN", "program": "our DFT code", "energy_above_hull_meV_per_atom": 85, "magnetic_order": "none"}, "notes_on_the_results": {"notes": ["Within 1.5 eV of the Fermi level the density of states, per eV and atom and averaged over about 0.1 eV, is highest (0.50) at +0.75 eV. Within 1.5 eV of the Fermi level it is lowest (0.19) at −0.75 eV."]}, "run_times": {"this_property": ["Our DFT code, r²SCAN single point with density of states, 2 runs (11 atoms, 252 k-points, 1,300-point k-mesh for the density of states): 85 to 98 s each on 16 vCPUs (Intel Xeon).", "Of these, the runs added for the analysis of the shells (methods run: r²SCAN) used 26 vCPU-minutes.", "Of these, the runs added for the analysis of the Fermi level (methods run: r²SCAN) used 23 vCPU-minutes.", "A calculation may also rest on runs that weren't added for it."]}}